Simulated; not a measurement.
{"formula": "MoC", "space_group": "P6_3/mmc", "property": "the elastic constants, and the bulk, shear and Young's moduli", "method": {"name": "small strains, starting from the crystal as relaxed in PBEsol", "program": "our DFT code", "run_in": "PBEsol", "as_run": ["Our DFT code strained the relaxed crystal, in PBEsol."], "in_general": "The cell is strained slightly along each independent direction, its atoms are relaxed, and the elastic constants are read from the stresses, in the ground state's own method and magnetic order. The moduli are Hill's means for a dense polycrystal at 0 K. They say how a perfect crystal gives at first, and nothing of when it yields or breaks. Our DFT code, VASP or ABINIT gives the forces and stresses, and our own scripts fit the constants to them. Outside our DFT code they also relax the atoms, and they correct VASP's stress for its cutoff."}, "notes": ["Our DFT code strained the relaxed crystal, in PBEsol."], "values": {"bulk_modulus_in_GPa": 358, "shear_modulus_in_GPa": 145, "Young's_modulus_in_GPa": 384}, "structure": {"cell": {"a": 2.979, "c": 10.664}, "sites": [["Mo", "4f", "1/3", "2/3", 0.6202], ["C", "2a", 0, 0, 0], ["C", "2c", "1/3", "2/3", 0.25]], "relaxed_in": "PBEsol", "starting_structure": "a calculated one from the Materials Project"}, "notes_on_the_results": {"notes": ["Elastic constants in GPa (atoms relaxed under strains of about 2%, x along a and y in the plane of a and b): C₁₁ = 535, C₁₂ = 175, C₁₃ = 337, C₃₃ = 500, C₄₄ = 192.", "A polycrystal, by Hill's mean: bulk modulus 358 GPa, shear modulus 145 GPa, Young's modulus 384 GPa, Poisson's ratio 0.32."]}, "run_times": {"this_calculation": ["Our DFT code, PBEsol relaxation in a fixed cell for the elastic constants, 4 runs (8 atoms, 3,703 k-points): from 8 s (3 steps) to 36 s (6 steps) on 16 vCPUs, summing to 98 s."]}}